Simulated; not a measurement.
{"formula": "Cr2IrN", "space_group": "R3m", "property": "magnetic moments under pressure", "method": {"name": "r²SCAN, from cells of slightly less and more volume with the shape and atoms relaxed, at 0 K", "program": "dft", "known_error": "In our tests of r²SCAN on three strongly magnetic metals, the net moment's fall with pressure was within 12% of the measured one in two of them, but three times too small in YFe₂, and in 29 crystals whose d ln m/d ln V was 1 or more, another meta-GGA found no magnetic order in half, and typically differed by a factor of two in the rest."}, "notes": ["r²SCAN can give V, Cr or Mn moments that are too large, or that the real metal lacks, and may then make it far too soft. In one test, on ten metals in which a third or more of the atoms were of those elements and had at least 1 μB, three bulk moduli were 24 to 43% below the measured ones, and the rest within 18%.", "The values leave out spin–orbit coupling.", "The remaining notes are on the crystal's structure and ground state.", "r²SCAN can give a metal moments that are too large, or that the real one lacks, and can choose the wrong order."], "caution": "The crystal's structure or ground state is in some doubt; see the notes after the results.", "structure": {"cell": {"a": 2.767, "c": 20.135}, "sites": [["Cr", "3a", 0, 0, 0], ["Cr", "3a", 0, 0, 0.2121], ["Ir", "3a", 0, 0, 0.4405], ["N", "3a", 0, 0, 0.6048]], "relaxed_in": "r²SCAN", "starting_structure": "a calculated one from the Alexandria database"}, "values": {"log_moment_slope_with_log_volume": 1.69, "hydrostatic_bulk_modulus_GPa": 228}, "ground_state": {"method": "r²SCAN", "program": "dft", "energy_above_hull_meV_per_atom": 110, "magnetic_order": "antiferromagnetic"}, "notes_on_the_results": {"notes": ["With 2% less and more volume (steps of 0.02 in ln V), and the shape and atoms relaxed, in the same magnetic order, the pressure changes by +4.77 and −4.36 GPa, which is a bulk modulus of 228 GPa. Each 1% of volume changes a by 0.37% and c by 0.25%.", "The integral of the spin density's size, which is 1.31 μB per atom, changes by −3.51% when squeezed and by +3.27% when stretched, so d ln m/d ln V is 1.69.", "The remaining notes are on the crystal's structure and ground state.", "In its magnetic order, a distortion strains the crystal by up to 0.6% and shifts atoms by up to 0.08 Å, which is averaged out in the structure that is given."]}, "run_times": {"this_property": ["r²SCAN relaxation in a fixed cell, 7 runs (16 atoms, 540 k-points, spin-polarised): from 57 s (1 step) to 2.0 min (6 steps) on 16 vCPUs (AMD EPYC), summing to 10 min."]}}